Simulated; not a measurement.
{"formula": "BaSrDyNbO6", "space_group": "P-1", "property": "refractive index and optical absorption", "method": {"name": "r²SCAN by independent particles, moved to HSE06's gap, without excitons, local fields, phonons or spin–orbit coupling", "program": "our DFT code", "known_error": "We have no test with 4f electrons held in the core, and in our tests on 54 other crystals with direct gaps over 1.2 eV, it missed the refractive index measured below the gap by 3% on average."}, "notes": ["The 4f electrons of Dy are held in the core, so every transition from or to them is missing, and the real crystal can absorb light below these onsets.", "The onsets share the error of HSE06's gap. In our tests on 35 oxides of early transition metals to which it gave over 4 eV, HSE06's gap was always wider than the measured one, mostly an edge of absorption, by 1.0 eV on average.", "The remaining notes are on the crystal's structure and ground state.", "Dy is calculated as trivalent, with its 4f electrons held in the core, so their moment and levels are left out. Its PAW file is pslibrary's, regenerated with an added f projector that was set by agreement with VASP.", "The gap in r²SCAN is usually too narrow, but the 4f levels that are left out, above all Pr's and Tb's, can really lie inside a wide gap, and make the real one narrower still."], "structure": {"cell": {"a": 5.917, "b": 5.917, "c": 8.355, "alpha": 89.8, "beta": 89.9, "gamma": 89.61}, "sites": [["Ba", "2i", 0.005, 0.5112, 0.2501], ["Sr", "2i", 0.5015, 0.0179, 0.2495], ["Dy", "1a", 0, 0, 0], ["Dy", "1h", 0.5, 0.5, 0.5], ["Nb", "1b", 0, 0, 0.5], ["Nb", "1e", 0.5, 0.5, 0], ["O", "2i", 0.0634, 0.978, 0.7351], ["O", "2i", 0.2117, 0.2595, 0.4849], ["O", "2i", 0.2386, 0.2905, 0.0119], ["O", "2i", 0.2621, 0.7925, 0.4564], ["O", "2i", 0.2964, 0.7662, 0.0426], ["O", "2i", 0.4535, 0.5431, 0.7648]], "relaxed_in": "r²SCAN", "starting_structure": "a calculated one from the Alexandria database"}, "values": {"refractive_index_at_long_wavelengths": 2.04, "electronic_permittivity": 4.15, "refractive_index_at_589_nm": 2.08, "refractive_index_at_589_nm_by_polarisation": {"at 37° from b": 2.08, "at 11° from c": 2.08, "at 35° from a": 2.09}, "birefringence_at_long_wavelengths": 0.016, "birefringence_at_589_nm": 0.017, "abbe_number": 31, "onset_of_direct_absorption_at_1_per_μm_eV": 4.87, "onset_above_band_gap_eV": 0.16, "onset_of_direct_absorption_at_10_per_μm_eV": 5.04, "direct_absorption_at_589_nm_per_μm": 0, "efficiency_of_an_ideal_solar_cell_0.5_μm_thick_by_direct_absorption_percent": 0.0}, "ground_state": {"method": "r²SCAN", "program": "our DFT code", "energy_above_hull_meV_per_atom": 13, "magnetic_order_without_4f_moments": "none"}, "notes_on_the_results": {"notes": ["Every transition is moved up by 1.00 eV, which makes the least direct gap 4.74 eV, as in HSE06. The band gap in HSE06 is 4.72 eV, and without phonons nothing is absorbed between the two.", "The transition across r²SCAN's least direct gap, at Γ, is forbidden or nearly so: its Kane energy 2|p|²/m is under 0.01 eV. The first transition at that point whose mean Kane energy is 1 eV or more lies 0.28 eV higher.", "The polarisations' onsets lie close together: their spread, from where one reaches 1 per μm to where all do, is 0.03 eV.", "Up to 12 eV, the mean ε₂, smoothed by 0.1 eV, has peaks of 6.5 at 6.2 eV, 5.8 at 9.1 eV and 4.9 at 11.1 eV."]}, "run_times": {"this_property": ["Our DFT code, HSE06 single point with band energies (20 atoms, 24 k-points, bands at 7 k-points): 4.1 min on 16 vCPUs (Intel Xeon).", "Our DFT code, r²SCAN single point with independent-particle optics (20 atoms, 60 k-points, 30-point k-mesh for the optics, 182 bands, k·p interpolation between the k-points): 1.9 min on 16 vCPUs (Intel Xeon).", "Our DFT code, r²SCAN single point with independent-particle optics (20 atoms, 60 k-points, 1 k-point for the optics, 76 empty bands): 56 s on 16 vCPUs (Intel Xeon).", "Together these used 1.8 vCPU-hours."]}}